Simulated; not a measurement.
{"material": "amorphous Hf₀.₉Y₀.₁O₁.₁₉N₀.₅₁ on 4H-SiC", "family": "amorphous insulators on GaN and silicon carbide", "design": {"channel": "4H-SiC", "host": "Hf", "guest": "Y", "share": 0.1, "nitrogen": 0.3}, "what": "one periodic stack of amorphous Hf₀.₉Y₀.₁O₁.₁₉N₀.₅₁ and 4H-SiC(0001), with two interfaces", "formula": "Hf33Y4C120H24N22O51Si120", "method": "Quenched from the melt with the learned potential PET-MAD, and partly relaxed in r²SCAN with the channel's inner planes held. The barriers use this stack's line-up, HSE06 edges for the channel, and dielectric-dependent PBE0 edges for the vibrating glass. The channel is two mirrored halves, whose backs are capped with hydrogen and face each other across a gap.", "check_against_measurements": {"summary": "Barriers for holes were compared with 18 photoemission values from three groups, mostly of simple oxides on GaN. A change of insulator within one group's values was 0.63 eV off, against 1.03 eV for predicting no change, but among the metal oxides alone it was hardly better than predicting no change. Barriers for electrons failed the same check (1.6 eV off, no better than no change), and oxynitrides, the interface's own dipole and the other properties are unchecked.", "properties": {"barrier for holes": {"bar": "missed, with an error in a change of 0.63 eV, where 0.5 was allowed and predicting no change gives 1.03", "least_change_taken_as_resolved": "0.65 eV"}}, "failed": {"barrier for electrons": "an error in a change of 1.63 eV, against a bar of 0.50 and 1.60 for predicting no change"}}, "known_limit": "Against 12 measured cases on GaN and SiC, ten of this method's conduction edges were within about 0.8 eV, as often high as low. MgO's was about 3 eV too low, and that of an oxide of Al and Ti 1.5 eV too high. So a change in the barrier for electrons between insulators was no better than predicting none.", "caveats": ["By our own rule, a cell is partly crystallised if its cations' strongest Bragg peak is over half a perfect crystal's. Glassy ones have 0.15 to 0.4 of it, and some lie between.", "The hybrid's gaps of these glasses can miss those of real films by about 2 eV either way. Silica's is 9.9 eV against a measured 8.9 (Afanas'ev and Stesmans, 2000), and MgO's barriers on GaN are 2.3 eV for holes and 0.1 for electrons, against a measured 1.2 and 2.8 (Supardan and colleagues, 2019)."], "against_photoemission": "This very pair wasn't compared. In the check's HfO₂ on 4H-SiC, the insulator's conduction edge over the channel's valence edge is 0.23 eV above one group's measured value, and the barrier for holes is 0.57 eV above one group's measured value. Nitrogen moves the valence edge, and this design may miss by another amount.", "quench_ps": 13.8, "partly_crystallised": false, "strongest_bragg_peak_of_the_cations": 0.329, "barriers_ev": {"electrons": 0.129, "holes": 1.053}, "r2scan_gap_at_one_k_point_ev": 2.575, "largest_force_left_ev_angstrom": 0.079, "structure_from_learned_potential": {"lattice_angstrom": [[9.228, 5.328, 0.0], [-9.228, 5.328, 0.0], [0.0, 0.0, 43.927]], "sites_fractional": [["Si", 0.9988, 0.4971, 0.6233], ["Si", 0.167, 0.8369, 0.6242], ["Si", 0.001, 0.0027, 0.6238], ["Si", 0.1686, 0.3309, 0.6249], ["Si", 0.3305, 0.6644, 0.6245], ["Si", 0.3352, 0.169, 0.6223], ["Si", 0.5045, 0.5039, 0.6258], ["Si", 0.6622, 0.8336, 0.6254], ["Si", 0.4968, 0.9993, 0.6243], ["Si", 0.6665, 0.3367, 0.6248], ["Si", 0.8373, 0.6729, 0.6222], ["Si", 0.8317, 0.1685, 0.6243], ["C", 0.1657, 0.6664, 0.6104], ["C", 0.3332, 0.0008, 0.6089], ["C", 0.1664, 0.1673, 0.6092], ["C", 0.3337, 0.4996, 0.611], ["C", 0.4965, 0.8315, 0.6103], ["C", 0.5021, 0.3376, 0.6096], ["C", 0.6673, 0.6703, 0.6099], ["C", 0.8313, 0.0002, 0.6109], ["C", 0.6656, 0.1681, 0.6102], ["C", 0.8342, 0.5015, 0.6097], ["C", 0.0027, 0.8385, 0.609], ["C", 0.0016, 0.3318, 0.6102], ["Si", 0.1667, 0.6667, 0.5668], ["Si", 0.3334, 1.0, 0.5664], ["Si", 0.1664, 0.1669, 0.5664], ["Si", 0.3334, 0.4998, 0.5672], ["Si", 0.4992, 0.8327, 0.5669], ["Si", 0.5008, 0.3345, 0.5667], ["Si", 0.6663, 0.6673, 0.5668], ["Si", 0.8326, 0.9997, 0.5671], ["Si", 0.6662, 0.167, 0.5669], ["Si", 0.8331, 0.4998, 0.5665], ["Si", 0.0008, 0.8348, 0.5663], ["Si", 0.0004, 0.3328, 0.5667], ["C", 0.1667, 0.5, 0.5523], ["C", 0.3333, 0.8333, 0.5523], ["C", 0.1667, 1.0, 0.5523], ["C", 0.3333, 0.3333, 0.5523], ["C", 0.5, 0.6667, 0.5523], ["C", 0.5, 0.1667, 0.5523], ["C", 0.6667, 0.5, 0.5523], ["C", 0.8333, 0.8333, 0.5523], ["C", 0.6667, 1.0, 0.5523], ["C", 0.8333, 0.3333, 0.5523], ["C", 0.0, 0.6667, 0.5523], ["C", 0.0, 0.1667, 0.5523], ["Si", 0.1667, 0.5, 0.5092], ["Si", 0.3333, 0.8333, 0.5092], ["Si", 0.1667, 1.0, 0.5092], ["Si", 0.3333, 0.3333, 0.5092], ["Si", 0.5, 0.6667, 0.5092], ["Si", 0.5, 0.1667, 0.5092], ["Si", 0.6667, 0.5, 0.5092], ["Si", 0.8333, 0.8333, 0.5092], ["Si", 0.6667, 1.0, 0.5092], ["Si", 0.8333, 0.3333, 0.5092], ["Si", 0.0, 0.6667, 0.5092], ["Si", 0.0, 0.1667, 0.5092], ["C", 0.1667, 0.6667, 0.4949], ["C", 0.3333, 0.0, 0.4949], ["C", 0.1667, 0.1667, 0.4949], ["C", 0.3333, 0.5, 0.4949], ["C", 0.5, 0.8333, 0.4949], ["C", 0.5, 0.3333, 0.4949], ["C", 0.6667, 0.6667, 0.4949], ["C", 0.8333, 0.0, 0.4949], ["C", 0.6667, 0.1667, 0.4949], ["C", 0.8333, 0.5, 0.4949], ["C", 0.0, 0.8333, 0.4949], ["C", 0.0, 0.3333, 0.4949], ["Si", 0.1667, 0.6667, 0.4519], ["Si", 0.3333, 0.0, 0.4519], ["Si", 0.1667, 0.1667, 0.4519], ["Si", 0.3333, 0.5, 0.4519], ["Si", 0.5, 0.8333, 0.4519], ["Si", 0.5, 0.3333, 0.4519], ["Si", 0.6667, 0.6667, 0.4519], ["Si", 0.8333, 0.0, 0.4519], ["Si", 0.6667, 0.1667, 0.4519], ["Si", 0.8333, 0.5, 0.4519], ["Si", 0.0, 0.8333, 0.4519], ["Si", 0.0, 0.3333, 0.4519], ["C", 1.0, 0.5, 0.4377], ["C", 0.1667, 0.8333, 0.4377], ["C", 0.0, 0.0, 0.4377], ["C", 0.1667, 0.3333, 0.4377], ["C", 0.3333, 0.6667, 0.4377], ["C", 0.3333, 0.1667, 0.4377], ["C", 0.5, 0.5, 0.4377], ["C", 0.6667, 0.8333, 0.4377], ["C", 0.5, 1.0, 0.4377], ["C", 0.6667, 0.3333, 0.4377], ["C", 0.8333, 0.6667, 0.4377], ["C", 0.8333, 0.1667, 0.4377], ["Si", 1.0, 0.5, 0.3946], ["Si", 0.1667, 0.8333, 0.3946], ["Si", 0.0, 0.0, 0.3946], ["Si", 0.1667, 0.3333, 0.3946], ["Si", 0.3333, 0.6667, 0.3946], ["Si", 0.3333, 0.1667, 0.3946], ["Si", 0.5, 0.5, 0.3946], ["Si", 0.6667, 0.8333, 0.3946], ["Si", 0.5, 1.0, 0.3946], ["Si", 0.6667, 0.3333, 0.3946], ["Si", 0.8333, 0.6667, 0.3946], ["Si", 0.8333, 0.1667, 0.3946], ["C", 0.1667, 0.6667, 0.3802], ["C", 0.3333, 0.0, 0.3802], ["C", 0.1667, 0.1667, 0.3802], ["C", 0.3333, 0.5, 0.3802], ["C", 0.5, 0.8333, 0.3802], ["C", 0.5, 0.3333, 0.3802], ["C", 0.6667, 0.6667, 0.3802], ["C", 0.8333, 0.0, 0.3802], ["C", 0.6667, 0.1667, 0.3802], ["C", 0.8333, 0.5, 0.3802], ["C", 0.0, 0.8333, 0.3802], ["C", 0.0, 0.3333, 0.3802], ["H", 0.1667, 0.6667, 0.3559], ["H", 0.3333, 0.0, 0.3559], ["H", 0.1667, 0.1667, 0.3559], ["H", 0.3333, 0.5, 0.3559], ["H", 0.5, 0.8333, 0.3559], ["H", 0.5, 0.3333, 0.3559], ["H", 0.6667, 0.6667, 0.3559], ["H", 0.8333, 0.0, 0.3559], ["H", 0.6667, 0.1667, 0.3559], ["H", 0.8333, 0.5, 0.3559], ["H", 0.0, 0.8333, 0.3559], ["H", 0.0, 0.3333, 0.3559], ["Si", 0.0001, 0.5019, 0.9991], ["Si", 0.1661, 0.8371, 0.9999], ["Si", 0.9978, 0.9982, 0.999], ["Si", 0.1654, 0.3333, 0.9986], ["Si", 0.333, 0.6672, 0.0014], ["Si", 0.3305, 0.1639, 0.9981], ["Si", 0.4978, 0.5029, 0.9994], ["Si", 0.6646, 0.8331, 0.0005], ["Si", 0.4991, 0.9984, 0.0011], ["Si", 0.6661, 0.3285, 0.0018], ["Si", 0.8298, 0.6633, 0.9992], ["Si", 0.8338, 0.165, 0.9989], ["C", 0.1664, 0.6685, 0.0141], ["C", 0.3331, 0.0016, 0.0146], ["C", 0.1647, 0.1658, 0.0129], ["C", 0.331, 0.4987, 0.0141], ["C", 0.4993, 0.8321, 0.015], ["C", 0.498, 0.3338, 0.0129], ["C", 0.6647, 0.6661, 0.0138], ["C", 0.8324, 0.9982, 0.014], ["C", 0.6674, 0.1639, 0.015], ["C", 0.8326, 0.4988, 0.0142], ["C", 0.9964, 0.8318, 0.0136], ["C", 0.0002, 0.3342, 0.0135], ["Si", 0.1665, 0.6669, 0.0572], ["Si", 0.3332, 0.0006, 0.0573], ["Si", 0.1662, 0.1664, 0.0567], ["Si", 0.3327, 0.4993, 0.0573], ["Si", 0.5, 0.8332, 0.0577], ["Si", 0.4992, 0.3333, 0.0568], ["Si", 0.6664, 0.6665, 0.0572], ["Si", 0.8334, 0.9998, 0.0571], ["Si", 0.6672, 0.1662, 0.0576], ["Si", 0.8336, 0.5, 0.0573], ["Si", 0.9992, 0.8331, 0.057], ["Si", 0.0002, 0.3336, 0.0568], ["C", 0.1667, 0.5, 0.0715], ["C", 0.3333, 0.8333, 0.0715], ["C", 0.1667, 1.0, 0.0715], ["C", 0.3333, 0.3333, 0.0715], ["C", 0.5, 0.6667, 0.0715], ["C", 0.5, 0.1667, 0.0715], ["C", 0.6667, 0.5, 0.0715], ["C", 0.8333, 0.8333, 0.0715], ["C", 0.6667, 1.0, 0.0715], ["C", 0.8333, 0.3333, 0.0715], ["C", 0.0, 0.6667, 0.0715], ["C", 0.0, 0.1667, 0.0715], ["Si", 0.1667, 0.5, 0.1146], ["Si", 0.3333, 0.8333, 0.1146], ["Si", 0.1667, 1.0, 0.1146], ["Si", 0.3333, 0.3333, 0.1146], ["Si", 0.5, 0.6667, 0.1146], ["Si", 0.5, 0.1667, 0.1146], ["Si", 0.6667, 0.5, 0.1146], ["Si", 0.8333, 0.8333, 0.1146], ["Si", 0.6667, 1.0, 0.1146], ["Si", 0.8333, 0.3333, 0.1146], ["Si", 0.0, 0.6667, 0.1146], ["Si", 0.0, 0.1667, 0.1146], ["C", 0.1667, 0.6667, 0.129], ["C", 0.3333, 0.0, 0.129], ["C", 0.1667, 0.1667, 0.129], ["C", 0.3333, 0.5, 0.129], ["C", 0.5, 0.8333, 0.129], ["C", 0.5, 0.3333, 0.129], ["C", 0.6667, 0.6667, 0.129], ["C", 0.8333, 0.0, 0.129], ["C", 0.6667, 0.1667, 0.129], ["C", 0.8333, 0.5, 0.129], ["C", 0.0, 0.8333, 0.129], ["C", 0.0, 0.3333, 0.129], ["Si", 0.1667, 0.6667, 0.172], ["Si", 0.3333, 0.0, 0.172], ["Si", 0.1667, 0.1667, 0.172], ["Si", 0.3333, 0.5, 0.172], ["Si", 0.5, 0.8333, 0.172], ["Si", 0.5, 0.3333, 0.172], ["Si", 0.6667, 0.6667, 0.172], ["Si", 0.8333, 0.0, 0.172], ["Si", 0.6667, 0.1667, 0.172], ["Si", 0.8333, 0.5, 0.172], ["Si", 0.0, 0.8333, 0.172], ["Si", 0.0, 0.3333, 0.172], ["C", 1.0, 0.5, 0.1862], ["C", 0.1667, 0.8333, 0.1862], ["C", 0.0, 0.0, 0.1862], ["C", 0.1667, 0.3333, 0.1862], ["C", 0.3333, 0.6667, 0.1862], ["C", 0.3333, 0.1667, 0.1862], ["C", 0.5, 0.5, 0.1862], ["C", 0.6667, 0.8333, 0.1862], ["C", 0.5, 1.0, 0.1862], ["C", 0.6667, 0.3333, 0.1862], ["C", 0.8333, 0.6667, 0.1862], ["C", 0.8333, 0.1667, 0.1862], ["Si", 1.0, 0.5, 0.2293], ["Si", 0.1667, 0.8333, 0.2293], ["Si", 0.0, 0.0, 0.2293], ["Si", 0.1667, 0.3333, 0.2293], ["Si", 0.3333, 0.6667, 0.2293], ["Si", 0.3333, 0.1667, 0.2293], ["Si", 0.5, 0.5, 0.2293], ["Si", 0.6667, 0.8333, 0.2293], ["Si", 0.5, 1.0, 0.2293], ["Si", 0.6667, 0.3333, 0.2293], ["Si", 0.8333, 0.6667, 0.2293], ["Si", 0.8333, 0.1667, 0.2293], ["C", 0.1667, 0.6667, 0.2436], ["C", 0.3333, 0.0, 0.2436], ["C", 0.1667, 0.1667, 0.2436], ["C", 0.3333, 0.5, 0.2436], ["C", 0.5, 0.8333, 0.2436], ["C", 0.5, 0.3333, 0.2436], ["C", 0.6667, 0.6667, 0.2436], ["C", 0.8333, 0.0, 0.2436], ["C", 0.6667, 0.1667, 0.2436], ["C", 0.8333, 0.5, 0.2436], ["C", 0.0, 0.8333, 0.2436], ["C", 0.0, 0.3333, 0.2436], ["H", 0.1667, 0.6667, 0.268], ["H", 0.3333, 0.0, 0.268], ["H", 0.1667, 0.1667, 0.268], ["H", 0.3333, 0.5, 0.268], ["H", 0.5, 0.8333, 0.268], ["H", 0.5, 0.3333, 0.268], ["H", 0.6667, 0.6667, 0.268], ["H", 0.8333, 0.0, 0.268], ["H", 0.6667, 0.1667, 0.268], ["H", 0.8333, 0.5, 0.268], ["H", 0.0, 0.8333, 0.268], ["H", 0.0, 0.3333, 0.268], ["Y", 0.1036, 0.6669, 0.6928], ["Hf", 0.5698, 0.4268, 0.8724], ["N", 0.4415, 0.2745, 0.8389], ["N", 0.8694, 0.4096, 0.9045], ["O", 0.4286, 0.5929, 0.7811], ["O", 0.651, 0.8421, 0.6631], ["Hf", 0.2916, 0.6344, 0.7527], ["N", 0.9406, 0.2606, 0.8416], ["O", 0.1952, 0.1791, 0.9053], ["N", 0.8445, 0.1588, 0.9603], ["Hf", 0.9408, 0.583, 0.8738], ["O", 0.8474, 0.685, 0.6591], ["N", 0.5166, 0.5172, 0.6649], ["Hf", 0.2488, 0.1035, 0.8187], ["O", 0.1512, 0.419, 0.9005], ["O", 0.4455, 0.5216, 0.9], ["O", 0.9945, 0.481, 0.661], ["N", 0.3009, 0.807, 0.7234], ["O", 0.2719, 0.7696, 0.7845], ["Hf", 0.7696, 0.5915, 0.8106], ["Hf", 0.4876, 0.1574, 0.6849], ["O", 0.9494, 0.5937, 0.7943], ["Hf", 0.7794, 0.2265, 0.8755], ["Hf", 0.6873, 0.1332, 0.7517], ["Hf", 0.0655, 0.2795, 0.746], ["O", 0.0981, 0.0939, 0.843], ["O", 0.3201, 0.1008, 0.7219], ["Hf", 0.4554, 0.2865, 0.7524], ["O", 0.2663, 0.4129, 0.8442], ["N", 0.165, 0.846, 0.9613], ["O", 0.6213, 0.2479, 0.7228], ["O", 0.9281, 0.7373, 0.8439], ["O", 0.006, 0.0175, 0.6621], ["Hf", 0.9822, 0.4239, 0.8113], ["O", 0.5511, 0.465, 0.7247], ["N", 0.5428, 0.3381, 0.9147], ["O", 0.4264, 0.7507, 0.8483], ["O", 0.3393, 0.6723, 0.9634], ["Hf", 0.9886, 0.3325, 0.9339], ["O", 0.9458, 0.9132, 0.9037], ["O", 0.7613, 0.6002, 0.8939], ["O", 0.7679, 0.7513, 0.7208], ["N", 0.327, 0.1618, 0.9585], ["O", 0.1587, 0.4974, 0.7198], ["Hf", 0.4694, 0.8343, 0.6934], ["Hf", 0.791, 0.0692, 0.8151], ["O", 0.1232, 0.4448, 0.7784], ["Hf", 0.3439, 0.3316, 0.9321], ["O", 0.2712, 0.9432, 0.8393], ["Hf", 0.7597, 0.4785, 0.9338], ["Hf", 0.1743, 0.6921, 0.9386], ["O", 0.7913, 0.9205, 0.8407], ["O", 0.3468, 0.7237, 0.9071], ["O", 0.812, 0.6446, 0.962], ["Y", 0.4398, 0.937, 0.8697], ["Hf", 0.4949, 0.1334, 0.9339], ["O", 0.6636, 0.3142, 0.9642], ["Hf", 0.4951, 0.6857, 0.9309], ["Hf", 0.2788, 0.5825, 0.8677], ["N", 0.4796, 0.1243, 0.7757], ["Hf", 0.6039, 0.2441, 0.8162], ["N", 0.4884, 0.9941, 0.6633], ["Hf", 0.303, 0.9456, 0.7569], ["Hf", 0.0827, 0.2305, 0.8715], ["O", 0.3252, 0.9989, 0.9075], ["Hf", 0.7958, 0.7987, 0.8725], ["Hf", 0.8332, 0.3419, 0.6914], ["O", 0.6742, 0.9748, 0.7779], ["O", 0.6084, 0.0923, 0.9022], ["O", 0.3238, 0.6542, 0.6638], ["N", 0.5939, 0.4472, 0.7845], ["N", 0.6662, 0.3399, 0.6648], ["O", 0.9694, 0.1333, 0.7812], ["O", 0.9934, 0.9928, 0.9606], ["N", 0.7528, 0.42, 0.845], ["N", 0.3347, 0.1701, 0.6609], ["Hf", 0.1824, 0.1471, 0.6898], ["O", 0.1611, 0.8324, 0.6609], ["O", 0.8732, 0.5344, 0.709], ["Y", 0.9436, 0.9303, 0.7637], ["O", 0.1729, 0.3399, 0.9603], ["O", 0.6655, 0.8243, 0.9043], ["N", 0.1036, 0.5914, 0.8452], ["O", 0.3004, 0.2685, 0.7841], ["Y", 0.824, 0.0053, 0.6933], ["Hf", 0.351, 0.4954, 0.6916], ["N", 0.459, 0.6645, 0.7225], ["N", 0.0036, 0.5094, 0.9594], ["O", 0.8347, 0.1782, 0.6622], ["O", 0.6102, 0.5923, 0.841], ["O", 0.0719, 0.7346, 0.9048], ["N", 0.9026, 0.1551, 0.9004], ["O", 0.1802, 0.3232, 0.6636], ["O", 0.7886, 0.2733, 0.7896], ["O", 0.5008, 0.9979, 0.9643], ["O", 0.6585, 0.8306, 0.9623], ["Hf", 0.1311, 0.7685, 0.8152], ["O", 0.4862, 0.516, 0.9611], ["Hf", 0.4207, 0.4487, 0.8121], ["Hf", 0.7094, 0.568, 0.6903], ["Hf", 0.1405, 0.97, 0.9269], ["N", 0.1373, 0.9321, 0.7839], ["N", 0.879, 0.2337, 0.7257], ["O", 0.0187, 0.0696, 0.7234], ["O", 0.6307, 0.9805, 0.7179], ["Hf", 0.6035, 0.6393, 0.752], ["Hf", 0.8302, 0.9913, 0.9332], ["N", 0.6317, 0.0982, 0.8395], ["O", 0.2611, 0.3175, 0.7213], ["O", 0.7647, 0.7443, 0.7842]]}, "structure_after_r2scan": {"lattice_angstrom": [[9.228, 5.328, 0.0], [-9.228, 5.328, 0.0], [0.0, 0.0, 43.927]], "sites_fractional": [["Si", 0.9994, 0.4961, 0.6232], ["Si", 0.1657, 0.8349, 0.6242], ["Si", 0.0011, 0.0019, 0.6243], ["Si", 0.1681, 0.33, 0.6246], ["Si", 0.3305, 0.6644, 0.624], ["Si", 0.3354, 0.1665, 0.6225], ["Si", 0.5026, 0.5009, 0.625], ["Si", 0.663, 0.8334, 0.6256], ["Si", 0.4955, 0.9972, 0.6235], ["Si", 0.6662, 0.3333, 0.6239], ["Si", 0.8352, 0.6715, 0.623], ["Si", 0.8317, 0.1667, 0.6243], ["C", 0.1653, 0.6655, 0.6102], ["C", 0.3316, 0.9986, 0.6086], ["C", 0.1668, 0.1661, 0.6094], ["C", 0.3329, 0.4988, 0.6107], ["C", 0.4972, 0.8305, 0.6099], ["C", 0.5016, 0.3351, 0.6092], ["C", 0.6665, 0.6691, 0.61], ["C", 0.832, 0.9995, 0.611], ["C", 0.6657, 0.1659, 0.6098], ["C", 0.8342, 0.5009, 0.6099], ["C", 0.0007, 0.8365, 0.6095], ["C", 0.0011, 0.3306, 0.61], ["Si", 0.1666, 0.6666, 0.5668], ["Si", 0.3328, 0.9995, 0.5663], ["Si", 0.1664, 0.1664, 0.5665], ["Si", 0.3332, 0.4996, 0.567], ["Si", 0.4994, 0.8324, 0.5668], ["Si", 0.5006, 0.3339, 0.5666], ["Si", 0.6663, 0.6673, 0.5669], ["Si", 0.8328, 0.9995, 0.5672], ["Si", 0.6663, 0.1666, 0.5668], ["Si", 0.8332, 0.4999, 0.5667], ["Si", 0.0003, 0.8344, 0.5666], ["Si", 0.0004, 0.3325, 0.5667], ["C", 0.1667, 0.5, 0.5523], ["C", 0.3333, 0.8333, 0.5523], ["C", 0.1667, 1.0, 0.5523], ["C", 0.3333, 0.3333, 0.5523], ["C", 0.5, 0.6667, 0.5523], ["C", 0.5, 0.1667, 0.5523], ["C", 0.6667, 0.5, 0.5523], ["C", 0.8333, 0.8333, 0.5523], ["C", 0.6667, 1.0, 0.5523], ["C", 0.8333, 0.3333, 0.5523], ["C", 0.0, 0.6667, 0.5523], ["C", 0.0, 0.1667, 0.5523], ["Si", 0.1667, 0.5, 0.5092], ["Si", 0.3333, 0.8333, 0.5092], ["Si", 0.1667, 1.0, 0.5092], ["Si", 0.3333, 0.3333, 0.5092], ["Si", 0.5, 0.6667, 0.5092], ["Si", 0.5, 0.1667, 0.5092], ["Si", 0.6667, 0.5, 0.5092], ["Si", 0.8333, 0.8333, 0.5092], ["Si", 0.6667, 1.0, 0.5092], ["Si", 0.8333, 0.3333, 0.5092], ["Si", 0.0, 0.6667, 0.5092], ["Si", 0.0, 0.1667, 0.5092], ["C", 0.1667, 0.6667, 0.4949], ["C", 0.3333, 0.0, 0.4949], ["C", 0.1667, 0.1667, 0.4949], ["C", 0.3333, 0.5, 0.4949], ["C", 0.5, 0.8333, 0.4949], ["C", 0.5, 0.3333, 0.4949], ["C", 0.6667, 0.6667, 0.4949], ["C", 0.8333, 0.0, 0.4949], ["C", 0.6667, 0.1667, 0.4949], ["C", 0.8333, 0.5, 0.4949], ["C", 0.0, 0.8333, 0.4949], ["C", 0.0, 0.3333, 0.4949], ["Si", 0.1667, 0.6667, 0.4519], ["Si", 0.3333, 0.0, 0.4519], ["Si", 0.1667, 0.1667, 0.4519], ["Si", 0.3333, 0.5, 0.4519], ["Si", 0.5, 0.8333, 0.4519], ["Si", 0.5, 0.3333, 0.4519], ["Si", 0.6667, 0.6667, 0.4519], ["Si", 0.8333, 0.0, 0.4519], ["Si", 0.6667, 0.1667, 0.4519], ["Si", 0.8333, 0.5, 0.4519], ["Si", 0.0, 0.8333, 0.4519], ["Si", 0.0, 0.3333, 0.4519], ["C", 1.0, 0.5, 0.4377], ["C", 0.1667, 0.8333, 0.4377], ["C", 0.0, 0.0, 0.4377], ["C", 0.1667, 0.3333, 0.4377], ["C", 0.3333, 0.6667, 0.4377], ["C", 0.3333, 0.1667, 0.4377], ["C", 0.5, 0.5, 0.4377], ["C", 0.6667, 0.8333, 0.4377], ["C", 0.5, 1.0, 0.4377], ["C", 0.6667, 0.3333, 0.4377], ["C", 0.8333, 0.6667, 0.4377], ["C", 0.8333, 0.1667, 0.4377], ["Si", 1.0, 0.5, 0.3946], ["Si", 0.1667, 0.8333, 0.3946], ["Si", 0.0, 0.0, 0.3946], ["Si", 0.1667, 0.3333, 0.3946], ["Si", 0.3333, 0.6667, 0.3946], ["Si", 0.3333, 0.1667, 0.3946], ["Si", 0.5, 0.5, 0.3946], ["Si", 0.6667, 0.8333, 0.3946], ["Si", 0.5, 1.0, 0.3946], ["Si", 0.6667, 0.3333, 0.3946], ["Si", 0.8333, 0.6667, 0.3946], ["Si", 0.8333, 0.1667, 0.3946], ["C", 0.1667, 0.6667, 0.3802], ["C", 0.3333, 0.0, 0.3802], ["C", 0.1667, 0.1667, 0.3802], ["C", 0.3333, 0.5, 0.3802], ["C", 0.5, 0.8333, 0.3802], ["C", 0.5, 0.3333, 0.3802], ["C", 0.6667, 0.6667, 0.3802], ["C", 0.8333, 0.0, 0.3802], ["C", 0.6667, 0.1667, 0.3802], ["C", 0.8333, 0.5, 0.3802], ["C", 0.0, 0.8333, 0.3802], ["C", 0.0, 0.3333, 0.3802], ["H", 0.1667, 0.6667, 0.3559], ["H", 0.3333, 0.0, 0.3559], ["H", 0.1667, 0.1667, 0.3559], ["H", 0.3333, 0.5, 0.3559], ["H", 0.5, 0.8333, 0.3559], ["H", 0.5, 0.3333, 0.3559], ["H", 0.6667, 0.6667, 0.3559], ["H", 0.8333, 0.0, 0.3559], ["H", 0.6667, 0.1667, 0.3559], ["H", 0.8333, 0.5, 0.3559], ["H", 0.0, 0.8333, 0.3559], ["H", 0.0, 0.3333, 0.3559], ["Si", 0.0007, 0.5021, 0.9989], ["Si", 0.1676, 0.8377, 0.0001], ["Si", 0.9991, 0.9983, 0.9993], ["Si", 0.1674, 0.3338, 0.9989], ["Si", 0.3348, 0.6676, 0.0014], ["Si", 0.3322, 0.1644, 0.9981], ["Si", 0.4994, 0.5038, 0.9996], ["Si", 0.6659, 0.8339, 0.0006], ["Si", 0.5001, 0.999, 0.0012], ["Si", 0.6672, 0.3292, 0.0016], ["Si", 0.831, 0.6641, 0.9995], ["Si", 0.8351, 0.165, 0.9987], ["C", 0.1676, 0.6686, 0.0139], ["C", 0.3342, 0.0019, 0.0147], ["C", 0.1661, 0.1661, 0.013], ["C", 0.3325, 0.4993, 0.0143], ["C", 0.5005, 0.8328, 0.015], ["C", 0.4995, 0.3345, 0.0128], ["C", 0.6661, 0.6671, 0.0139], ["C", 0.8337, 0.9986, 0.014], ["C", 0.6684, 0.1646, 0.0149], ["C", 0.8333, 0.4991, 0.0142], ["C", 0.9978, 0.8321, 0.0138], ["C", 0.0014, 0.3346, 0.0133], ["Si", 0.1666, 0.6669, 0.0571], ["Si", 0.3333, 0.0007, 0.0573], ["Si", 0.1664, 0.1663, 0.0566], ["Si", 0.3328, 0.4995, 0.0573], ["Si", 0.5001, 0.8333, 0.0577], ["Si", 0.4994, 0.3334, 0.0567], ["Si", 0.6665, 0.6666, 0.0572], ["Si", 0.8335, 0.9997, 0.0571], ["Si", 0.6674, 0.1662, 0.0574], ["Si", 0.8337, 0.4999, 0.0572], ["Si", 0.9993, 0.8331, 0.057], ["Si", 0.0002, 0.3336, 0.0567], ["C", 0.1667, 0.5, 0.0715], ["C", 0.3333, 0.8333, 0.0715], ["C", 0.1667, 1.0, 0.0715], ["C", 0.3333, 0.3333, 0.0715], ["C", 0.5, 0.6667, 0.0715], ["C", 0.5, 0.1667, 0.0715], ["C", 0.6667, 0.5, 0.0715], ["C", 0.8333, 0.8333, 0.0715], ["C", 0.6667, 1.0, 0.0715], ["C", 0.8333, 0.3333, 0.0715], ["C", 0.0, 0.6667, 0.0715], ["C", 0.0, 0.1667, 0.0715], ["Si", 0.1667, 0.5, 0.1146], ["Si", 0.3333, 0.8333, 0.1146], ["Si", 0.1667, 1.0, 0.1146], ["Si", 0.3333, 0.3333, 0.1146], ["Si", 0.5, 0.6667, 0.1146], ["Si", 0.5, 0.1667, 0.1146], ["Si", 0.6667, 0.5, 0.1146], ["Si", 0.8333, 0.8333, 0.1146], ["Si", 0.6667, 1.0, 0.1146], ["Si", 0.8333, 0.3333, 0.1146], ["Si", 0.0, 0.6667, 0.1146], ["Si", 0.0, 0.1667, 0.1146], ["C", 0.1667, 0.6667, 0.129], ["C", 0.3333, 0.0, 0.129], ["C", 0.1667, 0.1667, 0.129], ["C", 0.3333, 0.5, 0.129], ["C", 0.5, 0.8333, 0.129], ["C", 0.5, 0.3333, 0.129], ["C", 0.6667, 0.6667, 0.129], ["C", 0.8333, 0.0, 0.129], ["C", 0.6667, 0.1667, 0.129], ["C", 0.8333, 0.5, 0.129], ["C", 0.0, 0.8333, 0.129], ["C", 0.0, 0.3333, 0.129], ["Si", 0.1667, 0.6667, 0.172], ["Si", 0.3333, 0.0, 0.172], ["Si", 0.1667, 0.1667, 0.172], ["Si", 0.3333, 0.5, 0.172], ["Si", 0.5, 0.8333, 0.172], ["Si", 0.5, 0.3333, 0.172], ["Si", 0.6667, 0.6667, 0.172], ["Si", 0.8333, 0.0, 0.172], ["Si", 0.6667, 0.1667, 0.172], ["Si", 0.8333, 0.5, 0.172], ["Si", 0.0, 0.8333, 0.172], ["Si", 0.0, 0.3333, 0.172], ["C", 1.0, 0.5, 0.1862], ["C", 0.1667, 0.8333, 0.1862], ["C", 0.0, 0.0, 0.1862], ["C", 0.1667, 0.3333, 0.1862], ["C", 0.3333, 0.6667, 0.1862], ["C", 0.3333, 0.1667, 0.1862], ["C", 0.5, 0.5, 0.1862], ["C", 0.6667, 0.8333, 0.1862], ["C", 0.5, 1.0, 0.1862], ["C", 0.6667, 0.3333, 0.1862], ["C", 0.8333, 0.6667, 0.1862], ["C", 0.8333, 0.1667, 0.1862], ["Si", 1.0, 0.5, 0.2293], ["Si", 0.1667, 0.8333, 0.2293], ["Si", 0.0, 0.0, 0.2293], ["Si", 0.1667, 0.3333, 0.2293], ["Si", 0.3333, 0.6667, 0.2293], ["Si", 0.3333, 0.1667, 0.2293], ["Si", 0.5, 0.5, 0.2293], ["Si", 0.6667, 0.8333, 0.2293], ["Si", 0.5, 1.0, 0.2293], ["Si", 0.6667, 0.3333, 0.2293], ["Si", 0.8333, 0.6667, 0.2293], ["Si", 0.8333, 0.1667, 0.2293], ["C", 0.1667, 0.6667, 0.2436], ["C", 0.3333, 0.0, 0.2436], ["C", 0.1667, 0.1667, 0.2436], ["C", 0.3333, 0.5, 0.2436], ["C", 0.5, 0.8333, 0.2436], ["C", 0.5, 0.3333, 0.2436], ["C", 0.6667, 0.6667, 0.2436], ["C", 0.8333, 0.0, 0.2436], ["C", 0.6667, 0.1667, 0.2436], ["C", 0.8333, 0.5, 0.2436], ["C", 0.0, 0.8333, 0.2436], ["C", 0.0, 0.3333, 0.2436], ["H", 0.1667, 0.6667, 0.268], ["H", 0.3333, 0.0, 0.268], ["H", 0.1667, 0.1667, 0.268], ["H", 0.3333, 0.5, 0.268], ["H", 0.5, 0.8333, 0.268], ["H", 0.5, 0.3333, 0.268], ["H", 0.6667, 0.6667, 0.268], ["H", 0.8333, 0.0, 0.268], ["H", 0.6667, 0.1667, 0.268], ["H", 0.8333, 0.5, 0.268], ["H", 0.0, 0.8333, 0.268], ["H", 0.0, 0.3333, 0.268], ["Y", 0.1049, 0.6662, 0.6928], ["Hf", 0.5778, 0.4262, 0.8724], ["N", 0.4477, 0.2741, 0.8391], ["N", 0.878, 0.4112, 0.9048], ["O", 0.446, 0.6008, 0.7801], ["O", 0.6534, 0.8441, 0.6632], ["Hf", 0.3016, 0.6398, 0.7525], ["N", 0.9457, 0.2604, 0.8424], ["O", 0.2014, 0.1817, 0.9057], ["N", 0.8486, 0.1583, 0.9601], ["Hf", 0.9505, 0.5834, 0.8738], ["O", 0.8362, 0.6786, 0.6602], ["N", 0.511, 0.5058, 0.6641], ["Hf", 0.2546, 0.1058, 0.8188], ["O", 0.1568, 0.4179, 0.9004], ["O", 0.4482, 0.5252, 0.9], ["O", 0.9985, 0.48, 0.6608], ["N", 0.3044, 0.8078, 0.7231], ["O", 0.2841, 0.7763, 0.7841], ["Hf", 0.7817, 0.5915, 0.8106], ["Hf", 0.4873, 0.1478, 0.6858], ["O", 0.9596, 0.5896, 0.7948], ["Hf", 0.7838, 0.228, 0.8763], ["Hf", 0.6973, 0.1379, 0.7523], ["Hf", 0.0808, 0.2863, 0.7459], ["O", 0.1048, 0.0952, 0.8432], ["O", 0.3289, 0.104, 0.7217], ["Hf", 0.4752, 0.2965, 0.7529], ["O", 0.2758, 0.416, 0.8431], ["N", 0.168, 0.8469, 0.9614], ["O", 0.6351, 0.2575, 0.722], ["O", 0.936, 0.736, 0.8442], ["O", 0.0094, 0.0195, 0.6625], ["Hf", 0.9967, 0.4223, 0.811], ["O", 0.5834, 0.4869, 0.7262], ["N", 0.5482, 0.3415, 0.9151], ["O", 0.4323, 0.7522, 0.848], ["O", 0.3412, 0.6724, 0.9635], ["Hf", 0.9941, 0.333, 0.9344], ["O", 0.9532, 0.9163, 0.9034], ["O", 0.7692, 0.6007, 0.8941], ["O", 0.7855, 0.815, 0.7265], ["N", 0.3297, 0.1625, 0.9584], ["O", 0.1661, 0.4989, 0.7195], ["Hf", 0.4754, 0.8377, 0.6927], ["Hf", 0.7963, 0.0723, 0.8164], ["O", 0.1412, 0.4547, 0.7782], ["Hf", 0.3498, 0.3347, 0.9323], ["O", 0.2775, 0.9453, 0.839], ["Hf", 0.77, 0.483, 0.9343], ["Hf", 0.1785, 0.6942, 0.9389], ["O", 0.8012, 0.9209, 0.8401], ["O", 0.3534, 0.7271, 0.9072], ["O", 0.8143, 0.6463, 0.9624], ["Y", 0.4437, 0.9374, 0.87], ["Hf", 0.5012, 0.1364, 0.9341], ["O", 0.6679, 0.3158, 0.9641], ["Hf", 0.4997, 0.6883, 0.9311], ["Hf", 0.29, 0.583, 0.8681], ["N", 0.4917, 0.1254, 0.7747], ["Hf", 0.6097, 0.2465, 0.8162], ["N", 0.4869, 0.9914, 0.6622], ["Hf", 0.3086, 0.9499, 0.7564], ["Hf", 0.0881, 0.2312, 0.872], ["O", 0.3301, 0.0015, 0.9077], ["Hf", 0.8039, 0.7986, 0.8726], ["Hf", 0.8419, 0.3357, 0.6917], ["O", 0.7055, 0.9803, 0.7757], ["O", 0.6132, 0.092, 0.9027], ["O", 0.3246, 0.6559, 0.6631], ["N", 0.6051, 0.4355, 0.7866], ["N", 0.6669, 0.3344, 0.6642], ["O", 0.9893, 0.1555, 0.7828], ["O", 0.9956, 0.9923, 0.9609], ["N", 0.7574, 0.417, 0.8462], ["N", 0.3421, 0.1682, 0.6612], ["Hf", 0.1893, 0.1518, 0.6895], ["O", 0.1582, 0.83, 0.6609], ["O", 0.8766, 0.5285, 0.7078], ["Y", 0.9435, 0.9435, 0.7659], ["O", 0.177, 0.3412, 0.9606], ["O", 0.6719, 0.8234, 0.9042], ["N", 0.1126, 0.591, 0.845], ["O", 0.3139, 0.2736, 0.7834], ["Y", 0.8296, 0.0017, 0.6954], ["Hf", 0.3506, 0.4996, 0.6904], ["N", 0.4649, 0.668, 0.7211], ["N", 0.0033, 0.5109, 0.9592], ["O", 0.8338, 0.1753, 0.6621], ["O", 0.6172, 0.5913, 0.8407], ["O", 0.0787, 0.7336, 0.9046], ["N", 0.9085, 0.1561, 0.9008], ["O", 0.1816, 0.3228, 0.6632], ["O", 0.7979, 0.2744, 0.7902], ["O", 0.5017, 0.999, 0.9644], ["O", 0.6611, 0.8326, 0.9625], ["Hf", 0.142, 0.7694, 0.8149], ["O", 0.4885, 0.5176, 0.9614], ["Hf", 0.4332, 0.4544, 0.8116], ["Hf", 0.6945, 0.5239, 0.6861], ["Hf", 0.1477, 0.9756, 0.9275], ["N", 0.1439, 0.934, 0.7839], ["N", 0.889, 0.2335, 0.7263], ["O", 0.037, 0.0829, 0.7245], ["O", 0.6283, 0.9943, 0.7166], ["Hf", 0.6213, 0.6628, 0.7501], ["Hf", 0.8336, 0.9902, 0.9332], ["N", 0.6372, 0.0967, 0.8396], ["O", 0.2797, 0.3273, 0.7201], ["O", 0.7761, 0.7395, 0.7845]]}, "definitions": "The barrier for holes is the channel's valence edge less the insulator's, and that for electrons is the insulator's conduction edge less the channel's. By our own rule, the glass's valence edge passes over one filled level for every 20 anions, which in oxides usually puts it 0.2 to 0.7 eV under the highest, and with nitrogen can put it further. Its conduction edge passes over up to as many empty levels that are spread over fewer than ten atoms.", "run_times": ["r²SCAN and HSE06 on the channel's crystal (8 atoms): 8 s on 16 vCPUs (Intel Xeon).", "melt, quench and vibrations of the glass with PET-MAD, 6 runs (105 atoms): 1,625 to 1,738 s each on 4 vCPUs (AMD EPYC).", "r²SCAN relaxation of the glass in the DFT code, 6 runs (105 atoms): 248 to 1,075 s each on 16 vCPUs (AMD EPYC, Intel Xeon).", "levels of the glass in the DFT code, once with HSE06 and twice with dielectric-dependent PBE0, 6 runs (105 atoms): 567 to 941 s each on 16 vCPUs (AMD EPYC).", "melt and quench of the insulator on the channel with PET-MAD, 10 runs (278 atoms): 1,010 to 2,193 s each on 16 vCPUs (AMD EPYC, Intel Xeon).", "r²SCAN relaxation of the stack in the DFT code, 10 runs (374 atoms): 303 to 658 s each on 16 vCPUs (AMD EPYC, Intel Xeon)."]}